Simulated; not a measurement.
{"formula": "Bi6Cu3S10I", "space_group": "Pnma", "property": "a calculation that gave no result", "of": "relaxed structure and ground state", "method": {"name": "r²SCAN", "program": "ABINIT 10.8.3", "in_general": "The crystal is relaxed with density functional theory in ABINIT, a plane-wave PAW code, using r²SCAN, a meta-GGA functional, with spin. DFT starts from a learned potential's guess (PET-MAD or PET-OMat) where that lies near the starting structure, and from the starting structure too where the guess goes far. A few collinear magnetic orders are tried wherever a moment survives, and the relaxation keeps the starting symmetry unless such an order lowers it. All this is at 0 K, for perfectly ordered crystals, without zero-point energy, spin–orbit coupling, a Hubbard U or long-range dispersion forces. ABINIT's PAW files are the JTH set, which was made with PBE."}, "notes": ["Its times may leave out other runs that it had begun."], "structure": {"relaxed_in": null, "starting_structure": "a measured one from the Crystallography Open Database", "before_relaxation": {"space_group": "Pnma", "cell": {"a": 17.476, "b": 4.008, "c": 27.391}, "sites": [["Bi", "4c", 0.0088, 0.25, 0.1457], ["Bi", "4c", 0.136, 0.25, 0.7421], ["Bi", "4c", 0.2433, 0.25, 0.345], ["Bi", "4c", 0.336, 0.25, 0.0738], ["Bi", "4c", 0.3998, 0.25, 0.5067], ["Bi", "4c", 0.4566, 0.25, 0.9375], ["Cu", "4c", 0.0509, 0.25, 0.3115], ["Cu", "4c", 0.3174, 0.25, 0.6191], ["Cu", "4c", 0.3503, 0.25, 0.7523], ["S", "4c", 0.0297, 0.25, 0.9464], ["S", "4c", 0.0836, 0.25, 0.5116], ["S", "4c", 0.1372, 0.25, 0.0764], ["S", "4c", 0.1425, 0.25, 0.8371], ["S", "4c", 0.1929, 0.25, 0.635], ["S", "4c", 0.24, 0.25, 0.2498], ["S", "4c", 0.3757, 0.25, 0.834], ["S", "4c", 0.4068, 0.25, 0.679], ["S", "4c", 0.4705, 0.25, 0.2522], ["S", "4c", 0.4746, 0.25, 0.1147], ["I", "4c", 0.2506, 0.25, 0.9546]]}}, "notes_on_the_results": {"notes": ["The electrons did not reach self-consistency."]}, "run_times": {"this_calculation": ["The learned potential PET-MAD, first guess at the structure, which DFT may not use (80 atoms): 14 s on 4 vCPUs (AMD EPYC).", "ABINIT, r²SCAN single point (80 atoms, 5 k-points, spin-polarised, light settings): 5.4 h on 16 vCPUs (AMD EPYC).", "The learned potential PET-OMat, finite-difference Hessian to precondition DFT's relaxation (80 atoms): 18 s on 4 vCPUs (Intel Xeon).", "ABINIT, r²SCAN relaxation, with its SCF unconverged, 2 runs (80 atoms, 8 k-points): 4.4 to 4.8 h each on 32 vCPUs.", "ABINIT, check of an input that wasn't run, unfinished: 2 s on 16 vCPUs (Intel Xeon).", "Together these used 381 vCPU-hours."]}}